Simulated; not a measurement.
{"formula": "LuPO4", "space_group": "I4_1/amd", "property": "the elastic constants, and the bulk, shear and Young's moduli, in HSE06", "method": {"name": "small strains in HSE06, starting from the crystal as relaxed in HSE06", "program": "dft", "run_in": "HSE06", "as_run": ["The DFT code strained the relaxed crystal in HSE06. Its stresses are corrected for a coarse k-mesh by runs of r²SCAN."], "by_quantity": ["bulk modulus: HSE06, Hill's mean"], "in_general": "The crystal is relaxed in HSE06, with D3 dispersion if its ground state is in HSE06+D3 or has layers, chains or molecules, and strained slightly along each independent direction, in its magnetic order. Each cell's atoms are relaxed on a coarse k-mesh, and r²SCAN's change of stress on a fine one corrects for that, except in magnetic, correlated or nearly gapless insulators. The moduli are Hill's means at 0 K. The DFT code relaxes the crystal and each strained cell's atoms, and gives the stresses. Our own scripts combine them and fit the constants."}, "notes": ["The DFT code strained the relaxed crystal in HSE06. Its stresses are corrected for a coarse k-mesh by runs of r²SCAN."], "caution": "Some of these results are doubtful; see the notes after them.", "values": {"bulk_modulus_in_HSE06_in_GPa": 153, "shear_modulus_in_HSE06_in_GPa": 73, "Young's_modulus_in_HSE06_in_GPa": 188}, "structure": {"origin_choice": 2, "cell": {"a": 6.827, "c": 5.952}, "sites": [["Lu", "4a", 0, 0.75, 0.125], ["P", "4b", 0, 0.25, 0.375], ["O", "16h", 0, 0.0745, 0.2131]], "relaxed_in": "HSE06", "starting_structure": "a measured one from the Crystallography Open Database"}, "notes_on_the_results": {"notes": ["Elastic constants in GPa (atoms relaxed under strains of about 1%, x along a and y in the plane of a and b): C₁₁ = 281, C₁₂ = 30.5, C₁₃ = 103, C₃₃ = 393, C₄₄ = 83.2, C₆₆ = 23.4.", "A polycrystal, by Hill's mean: bulk modulus 153 GPa, shear modulus 72.7 GPa, Young's modulus 188 GPa, Poisson's ratio 0.30. The crystal is so anisotropic that the mean is only a rough guide, since Reuss's and Voigt's bounds put the shear modulus between 59.4 and 85.9 GPa.", "Held at HSE06's lattice and not its own, and with its atoms relaxed, r²SCAN gives a bulk modulus of 154 GPa and a shear modulus of 74.4 GPa."]}, "run_times": {"this_calculation": ["r²SCAN relaxation in a fixed cell for the elastic constants, 3 runs (12 atoms, 5×5×5 k-mesh): from 13 s to 20 s (both of those: 4 steps) on 4 vCPUs, summing to 47 s.", "r²SCAN relaxation in a fixed cell for the elastic constants, 2 runs (12 atoms, 5×5×5 k-mesh, 5 steps): 9 to 11 s each on 16 vCPUs (AMD EPYC).", "HSE06 relaxation in a fixed cell for the elastic constants, 4 runs (12 atoms, 3×3×3 k-mesh): from 8 s (2 steps) to 29 s (3 steps) on 16 vCPUs, summing to 75 s.", "r²SCAN single point for the elastic constants, 8 runs (12 atoms): from 3 s (3×3×3 k-mesh) to 7 s (5×5×5 k-mesh) on 4 vCPUs, summing to 37 s.", "Together these used 31 vCPU-minutes."]}}